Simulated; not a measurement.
{"formula": "Y6MnAs2", "space_group": "P-62m", "property": "electric field gradients and quadrupole couplings", "method": {"name": "r²SCAN+rVV10", "program": "dft", "known_error": "In our tests on 74 crystals, none a known magnet or with a U, 83 quadrupole couplings lay typically 10% from the measured ones, but small ones can be far off, and in four salts with nearly degenerate d orbitals Fe's Mössbauer splittings were mostly 1.6 to 3 times too large."}, "notes": ["The gradients are for atoms at rest. Vzz is the tensor's principal value of largest size. A coupling is the size of eQVzz/h, for the isotope's tabulated quadrupole moment Q (Stone, IAEA, INDC(NDS)-0833, 2021). A site's number counts its element's sites in the structure's order.", "The gradients are those of the magnetic state, whose order, uneven filling of the orbitals or slight distortion can give a site a gradient or an asymmetry that the structure's symmetry forbids. Where it makes a site's atoms differ, the largest is given. An NQR line leaves out the hyperfine field of that order, which would split it.", "The remaining notes are on the crystal's structure and ground state.", "r²SCAN+rVV10 can give a metal moments that are too large, or that the real one lacks, and can choose the wrong order."], "caution": "Some of these results are doubtful; see the notes after them.", "structure": {"cell": {"a": 7.858, "c": 4.291}, "sites": [["Y", "3f", 0.4126, 0, 0], ["Y", "3g", 0.7507, 0, 0.5], ["Mn", "1a", 0, 0, 0], ["As", "2d", "1/3", "2/3", 0.5]], "relaxed_in": "r²SCAN+rVV10", "starting_structure": "a calculated one from the Open Quantum Materials Database"}, "values": {"sites": {"Y1": {"Vzz_1e21_V_per_m2": -5.27, "asymmetry": 0.18}, "Y2": {"Vzz_1e21_V_per_m2": 1.3, "asymmetry": 0.27}, "Mn": {"Vzz_1e21_V_per_m2": 0.61, "asymmetry": 0.0, "isotope": "55Mn", "quadrupole_coupling_size_MHz": 4.86, "highest_NQR_line_MHz": 1.46}, "As": {"Vzz_1e21_V_per_m2": 1.77, "asymmetry": 0.0, "Vzz_axis": "along c", "isotope": "75As", "quadrupole_coupling_size_MHz": 13.3, "highest_NQR_line_MHz": 6.67}}}, "ground_state": {"method": "r²SCAN+rVV10", "program": "dft", "energy_above_hull_meV_per_atom": 53, "magnetic_order": "ferrimagnetic"}, "notes_on_the_results": {"notes": ["By Löwdin's projections, As's p orbital along the axis of Vzz holds 1.35 electrons, and the two across it 1.35 each on average. These counts move charge from anions to cations, so they compare only between sites with like neighbours, and to about 0.03 electron. In our tests an imbalance of under 0.2 electron followed the gradient poorly.", "At Y1, Y2 and Mn, a coarser mesh of k-points may change the gradient by up to a quarter, or by 0.04 × 10²¹ V/m² where it is small."]}, "run_times": {"this_property": ["r²SCAN+rVV10 single point with electric field gradients, 2 runs (9 atoms, spin-polarised): 62 s (960 k-points) and 67 s (2,299 k-points) on 16 vCPUs (AMD EPYC).", "r²SCAN+rVV10 single point (9 atoms, 588 k-points, spin-polarised): 55 s on 16 vCPUs (AMD EPYC).", "Together these used 49 vCPU-minutes."]}}